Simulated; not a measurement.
{"formula": "Cs2O", "space_group": "R-3m", "property": "point defect", "of": {"defect": "K on Cs's site"}, "method": {"name": "r²SCAN+rVV10 supercell at one k-point, searched from several starting structures in PBEsol, corrected for its size, and set against HSE06's band edges", "program": "VASP 6.6.1, with our DFT code for the band edges and the permittivity, and pydefect 0.10.1 for the correction"}, "notes": ["Charges from +4 to −2 were calculated, in a supercell of 48 atoms whose images lie 11.5 Å apart. There, at one mean-value k-point, away from Γ, VASP relaxed 24 defect structures with PBEsol, and then, with r²SCAN+rVV10, the best at each charge that the defect held. A relaxation stops, often at its first step in the second functional, once it is predicted to gain under 4 meV more in the first or 8 meV in the second, and that gain is counted. One that runs out of steps may have up to 50 meV left. The size correction (after Kumagai and Oba) uses a static permittivity of 5.5 to 13.6 by axis.", "O₂ is taken as no richer than at 1000 K and 1 bar, and all else is at 0 K.", "An electron that might trap itself beside it wasn't sought. Only the nearest neighbours are listed, so longer bonds may be left out.", "The remaining notes are on the crystal's structure and ground state.", "The gap in r²SCAN+rVV10 is typically 20 to 30% too narrow, by our tests."], "caution": "Some of these results are doubtful; see the notes after them.", "structure": {"cell": {"a": 4.132, "c": 19.421}, "sites": [["Cs", "6c", 0, 0, 0.2553], ["O", "3a", 0, 0, 0]], "relaxed_in": "r²SCAN+rVV10", "starting_structure": "a measured one from the Crystallography Open Database"}, "values": {"host_band_gap_eV": 2.26, "stable_charges": [0], "transition_levels": [], "formation_energy_with_fermi_level_at_valence_band_top_eV": {"0": 0.23, "-1": 2.5, "-2": 5.55}, "formation_energy_with_fermi_level_in_mid_gap_eV": 0.23, "growth_for_these_energies": {"favours_the_defect": "most", "chemical_potentials_from_elements_at_0_K_eV": {"K": -0.12, "Cs": -0.09}, "in_equilibrium_with": ["solid K₂O from the Materials Project"]}}, "ground_state": {"method": "r²SCAN+rVV10", "program": "our DFT code", "energy_above_hull_meV_per_atom": 0, "magnetic_order": "none"}, "notes_on_the_results": {"notes": ["Aligned by the mean electrostatic potential, HSE06's valence-band top lies 0.58 eV below r²SCAN+rVV10's, and its conduction-band bottom 0.12 eV above r²SCAN+rVV10's, whose gap is 1.57 eV with the supercell's settings. Unless it is said below, a deep level stays put while those edges move, so its depth changes by that edge's shift.", "No negative state was found to be stable in the gap (though −1 misses by under 0.01 eV).", "At a charge of 0, it has 3 O at 2.65 Å, where Cs had 3 O at 2.83 Å, and lies 0.3 Å off the site. At a charge of +1 the defect has the localised hole. 75% of its orbital is on one O. The O's bond to K, of 2.65 Å, lengthens by 0.05 Å, and its 5 bonds to Cs, of 2.81 to 2.85 Å, change by between −0.06 and +0.16 Å.", "At a charge of +2 it or the atoms near it can rearrange, but the best such structure that was found misses being stable by 0.19 eV where it comes nearest: it has 3 O at 2.52 to 2.57 Å, where Cs had 3 O at 2.83 Å, and lies 0.7 Å off the site, and 2 O atoms have moved 1.3 to 1.4 Å towards the defect's site, and two O have formed a bond of 1.53 Å.", "The following capture's numbers are only for information, and aren't settled, since the energy of one of its two charges isn't. At a charge of +1 the defect can capture an electron from the conduction-band bottom, which frees 2.02 eV. The atoms then move, by 3.9 amu^½ Å in mass-weighted distance, and give 0.41 eV to phonons, so the emission peaks at 1.61 eV. Of that relaxation, 0.22 eV is the correction for the cell's size, mostly for the ions' polarisation beyond it. The motion and its forces are only those within the cell. By the forces that set off that motion, the phonons' mean energy is 24 meV, and so the Huang–Rhys factor is 17. That makes the band 0.23 eV wide at half its height in the cold, and 0.36 eV at 300 K. The two states' parabolas cross 1.6 eV up, which is the classical barrier to capture without light. Any error in HSE06's gap passes into these energies.", "A hole traps itself beside it by 0.25 eV, and in the perfect crystal by 0.23 eV, so the defect hardly binds it, and the energy and levels at a charge of +1 aren't counted.", "These numbers aren't settled, and are only for information. With the Fermi level at the valence-band top, the formation energy came out at 0.17 eV at a charge of +2 and −0.02 eV at +1. A localised carrier's energy is from an orbital of the distorted cell without it, and moves with its band edge from r²SCAN to HSE06. Counted from the valence-band top, the runs put the level (+1/0) at 0.25 eV."], "on_the_method": {"known_error": "This sort of defect wasn't checked systematically, but donors' levels deeper than 0.1 eV were 0.4 eV from measured ones on average, and anion vacancies' 0.6 eV; formation energies were 0.5 eV off for Schottky and Frenkel pairs, nearly all in halides, and a like calculation of neutral oxygen vacancies was 0.8 eV off."}}, "run_times": {"this_property": ["Our DFT code, r²SCAN single point, 2 runs (3 atoms): 4 s (108 k-points) and 6 s (500 k-points) on 4 vCPUs (AMD EPYC).", "Our DFT code, r²SCAN single point with band energies, 3 runs (3 atoms, 108 k-points): from 4 s (bands at 11 k-points) to 5 s (bands at 19 k-points) on 4 vCPUs (AMD EPYC), summing to 14 s.", "Our DFT code, HSE06 single point with band energies (3 atoms, 108 k-points, bands at 1 k-point): 6 s on 16 vCPUs (AMD EPYC).", "Our DFT code, r²SCAN single point with band energies (3 atoms, 196 k-points, bands at 4 k-points): 3 s on 4 vCPUs (AMD EPYC 9R45).", "Our DFT code, r²SCAN DFPT Γ-point phonons, permittivity and Born charges with their ground state (3 atoms, 196 k-points, further k-points of its own for the field's response): 29 s on 4 vCPUs (Intel Xeon Platinum 8488C).", "pydefect, finite-size charge corrections, 27 runs: 2 to 3 s each on 4 vCPUs, summing to 64 s.", "Its runs, timed or not, include those on the perfect crystal, and any on an element, but not those behind its hull of competing phases."]}}